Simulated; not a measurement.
{"formula": "YCr2Al20", "space_group": "Fd-3m", "property": "surface energy and work function", "of": {"face": "(1 1 0)", "terminations": ["CrAl, with 2 Al at 0.18 Å beneath it as cut", "2 Al, with 5 Al at 0.98 Å beneath it as cut"]}, "method": {"name": "r²SCAN on a slab", "program": "dft", "known_error": "In our r²SCAN tests on four faces of Fe and Ni, work functions were 0.25 to 1.0 eV too low, and Fe's mean surface energy matched measurement; other magnets' are untested."}, "notes": ["The slab was started in the crystal's magnetic order, and no other was tried at the face.", "The surface stress is rough: in our test on one face of a metal, it went from 0.8 to 1.9 N/m with the mesh and the thickness.", "The moments are sizes, for each element's outermost atoms, however deep those lie. Each is within a sphere whose radius is about 0.4 of its atom's shortest bond, so a change in that bond at the face changes the value by that alone.", "The slab's two sides differ, so its energy and stress are their means, and any pair of numbers is in the order of the terminations.", "The slab is bare and stoichiometric. A learned potential (PET-OMat) chose its cut and starting positions, from which r²SCAN relaxed it, with its middle held. A reconstruction may have been missed, and no other thickness was tried.", "The remaining notes are on the crystal's structure and ground state.", "r²SCAN puts the magnetic metals Cr, Fe and Co too low in energy beside many of their compounds, so one that has been made can seem unstable, most of all where that element is among its competing phases.", "r²SCAN can give a metal moments that are too large, or that the real one lacks, and can choose the wrong order."], "structure": {"origin_choice": 2, "cell": {"a": 14.351}, "sites": [["Y", "8a", 0.125, 0.125, 0.125], ["Cr", "16d", 0.5, 0.5, 0.5], ["Al", "16c", 0, 0, 0], ["Al", "48f", 0.4885, 0.125, 0.125], ["Al", "96g", 0.0584, 0.0584, 0.3264]], "relaxed_in": "r²SCAN", "starting_structure": "a calculated one from the Materials Project", "slab": {"atoms": 138, "thickness_A": 15.2, "surface_cell": {"a": 10.15, "b": 14.35, "gamma": 90.0}}}, "values": {"mean_surface_energy_J_per_m2": 1.14, "work_function_eV": [4.19, 4.37], "mean_tensile_surface_stress_averaged_over_directions_N_per_m": 2.4, "outer_atoms_move_out_from_slab_middle_A": [{"Cr": 0.0, "Al": -0.28}, {"Al": 0.06}], "moment_within_spheres_of_topmost_atoms_μB": [{"Cr": 3.32}, {"Cr": 1.41}], "their_moment_within_spheres_in_the_crystal_μB": [{"Cr": 1.74}, {"Cr": 1.74}]}, "ground_state": {"method": "r²SCAN", "program": "dft", "energy_above_hull_meV_per_atom": 10, "magnetic_order": "ferromagnetic"}, "notes_on_the_results": {"notes": ["The cut breaks 38.5 Al–Al (2.69 to 3.08 Å), 8.2 Cr–Al (2.54 to 2.76 Å) and 6.9 Y–Al (3.11 to 3.19 Å) bonds per nm², for the two new faces together.", "Another cut of this face gives 1.15 J/m²."]}, "run_times": {"this_property": ["The learned potential PET-OMat, first guess at the structure, which DFT may not use (46 atoms): 7 s on 4 vCPUs (AMD EPYC).", "The learned potential PET-OMat, screening and relaxations of candidate slabs, 5 runs: from 9 s (at most 96 atoms) to 2.7 min (at most 200 atoms, 5 faces) on 16 vCPUs, summing to 7.0 min.", "r²SCAN relaxation in a fixed cell, 6 runs (spin-polarised, cell with vacuum, 5 steps): from 2.0 min (92 atoms, 16 k-points) to 8.4 min (138 atoms, 12 k-points) on 16 vCPUs (AMD EPYC), summing to 25 min.", "r²SCAN single point, 8 runs (spin-polarised): from 1.9 min (46 atoms, 288 k-points) to 6.2 min (138 atoms, 24 k-points, cell with vacuum) on 16 vCPUs (AMD EPYC), summing to 26 min.", "r²SCAN single point (138 atoms, 24 k-points, spin-polarised, cell with vacuum): 5.1 min on 32 vCPUs (AMD EPYC).", "Together these used 18 vCPU-hours.", "These runs were for 6 cuts of its faces together."]}}